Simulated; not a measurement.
{"step": "CHCC* → CH* + C2*", "face": "Al₃Ti(110)", "about": "Part of a network of reactions for the thermal atomic layer deposition of Al3Ti on itself. The slab was cut from the crystal at rev-vdW-DF2's lattice (a = 3.833, c = 8.610 Å), and is 8.1 Å thick, with its lowest 57% of atoms held and Al outermost. In rev-vdW-DF2 it had the lowest surface energy of 23 endings of 9 low-index faces that aren't polar, each in its smallest cell, at chemical potentials midway between those of the film's equilibria with its two neighbouring solids. In rev-vdW-DF2's tests of this slab with Cl, CO and an adatom, a finer k-mesh than the energies' moved an energy of adsorption by up to 0.03 eV (1.9%), a wider cell (where the site was the same) by 0.007 eV (0.5%), and more held layers by 0.07 eV (4.5%), where the percentages are of those energies' mean size.", "method": "Plane-wave PAW DFT in our DFT code. rev-vdW-DF2 made the structures and vibrations, from starts that learned potentials proposed, and r²SCAN+rVV10, optB88-vdW and RPBE are single points on those structures. optB88-vdW is close kin to rev-vdW-DF2, so their agreement shows little, and RPBE has no dispersion, so it binds large fragments too weakly. A star marks what is adsorbed. Each fragment is alone in its cell on a clean face, where a film that grows is crowded and rough. Energies are electronic, with no zero-point energy unless they say so. The slab is Al66Ti18, with its lowest 48 atoms held, in a cell of 1.40 nm² by 22.5 Å, with a dipole correction. Its k-mesh is 2×2 shifted for structures and 3×3 shifted for energies, which are extrapolated from a Gaussian smearing of 0.2 eV. Each energy had a search for lower electronic states. rev-vdW-DF2's also tested for a magnet, and the other methods have spin only where it found one. Wavenumbers are with the slab held still, so by the reduced mass the stretch of a bond to one of its atoms is too low, by up to about half where that atom is much the lighter. Reactants and products are each at their lowest found, and apart, from runs that aren't among those timed here. Atoms count as bonded within 1.22 times the sum of their covalent radii plus 0.1 Å, and hollows of different stacking aren't told apart.", "search": "The learned potential PET-MAD began 18 scans and 40 guesses with the bonds half made, and refined the lowest, which it also tried at 24 other places. Another learned potential climbed from 32 copies of the lowest tops. DFT tried 4 of the lowest paths, and a lower one may exist. Moves between sites and conformers are taken to be faster than the step. One calculator jumped between all these structures, which is the likely cause of any warning on its trajectory's energy.", "known_errors": ["Against 15 barriers of small molecules on Ru, Rh, Ir and NiAl, derived from measurements (three are those of functionals that match molecular beams, one of them RPBE), the mean absolute error was 0.41 eV (46% of the mean size) in rev-vdW-DF2, 0.50 (55%) in r²SCAN+rVV10, 0.35 (39%) in optB88-vdW and 0.16 (18%) in RPBE. On average rev-vdW-DF2 put the 7 from the gas 0.56 eV (77%) too low, the 5 splittings on the surface 0.29 eV (31%) too low and the 3 recombinations 0.28 eV (22%) too high. In rev-vdW-DF2, 29 differences between them of over 0.2 eV (0.87 on average) were 58% off, and 86% had the right sign. So rev-vdW-DF2 missed our pass mark (0.2 eV and 25%, with differences under 50% off and 85% right in sign). RPBE met it. Trends between faces are barely tested. No measured case had a halogen, a precursor or a large ligand, or was on Mo or a silicide.", "A random 162 steps were searched again on PET-MAD alone, about three times as hard and from another seed. In rev-vdW-DF2 its top was over 0.1 eV lower (about 14% of a typical barrier) in 24, and that much higher in 11. Only 10 of the lower ones were converged saddles that lead to the products, and those were at most 0.5 eV lower.", "As a test of the program alone, VASP made r²SCAN+rVV10 single points on the same structures for 1099 steps of smaller fragments without spin. Its barriers differed from our DFT code's by a mean 0.004 eV (0.6% of their mean size), and by at most 0.03."], "outcome": "The top is a saddle that was converged on DFT's forces, with a negative curvature along its mode. DFT relaxations from its two sides gave the structures before and after it. Those could stop at 0.05 eV/Å, so either may be a shelf and no true minimum.", "top_above_the_reactants_eV": {"rev-vdW-DF2": 1.68, "r²SCAN+rVV10": 1.76, "optB88-vdW": 1.64, "RPBE": 1.75, "range": "0.12 eV, 7% of their mean size (0.12 eV without RPBE)"}, "reaction_energy_eV": {"rev-vdW-DF2": 0.71, "r²SCAN+rVV10": 0.78, "optB88-vdW": 0.69, "RPBE": 0.91, "range": "0.22 eV, 28% of their mean size (0.09 eV without RPBE)", "signs": "agree"}, "rates": {"about": "By transition-state theory, at kT/h over the highest in free energy of the top and the two sides, with no tunnelling, diffusion or count of equivalent paths. Where two fragments meet, a constant is per site, and is to be multiplied by both coverages. The adsorbate's atoms vibrate harmonically on a rigid slab, with imaginary modes and those under 50 cm⁻¹ raised to that, which understates the entropy of what is loosely bound.", "°C": [200, 300, 400], "forward": {"rev-vdW-DF2_zero_point_change_to_the_top_eV": -0.07, "rev-vdW-DF2_prefactor_over_the_top_at_300_°C_per_s": "8.0e+12", "log10_rate_constant_per_s": {"rev-vdW-DF2": [-4.3, -1.3, 0.9], "r²SCAN+rVV10": [-5.2, -2.0, 0.3], "optB88-vdW": [-3.9, -0.9, 1.2], "RPBE": [-5.1, -1.9, 0.3], "range": [1.3, 1.1, 0.9], "range_without_RPBE": [1.3, 1.1, 0.9]}}, "backward": {"rev-vdW-DF2_zero_point_change_to_the_top_eV": 0.01, "rev-vdW-DF2_prefactor_over_the_top_at_300_°C_per_s": "5.5e+12", "log10_rate_constant_per_s": {"rev-vdW-DF2": [2.2, 4.1, 5.4], "r²SCAN+rVV10": [2.1, 4.0, 5.3], "optB88-vdW": [2.4, 4.2, 5.5], "RPBE": [3.6, 5.2, 6.4], "range": [1.5, 1.2, 1.1], "range_without_RPBE": [0.3, 0.2, 0.2]}}}, "in_rev-vdW-DF2": {"apart": {"CHCC*": "C to 2 Al and 1 Ti (×2); C to 2 Al", "CH*": "C to 3 Al and 1 Ti", "C2*": "C to 2 Al and 1 Ti (×2)"}, "along_the_path": {"before": {"eV_against_the_top_on_the_structures_mesh": -1.68, "parting_C2–C3_Å": 1.39, "bonded": "C to 2 Al and 1 Ti (×2); C to 2 Al"}, "top": {"eV_against_the_top_on_the_structures_mesh": 0.0, "parting_C2–C3_Å": 1.9, "bonded": "C to 2 Al; C to 2 Al and 1 Ti (×2)"}, "after": {"eV_against_the_top_on_the_structures_mesh": -0.17, "parting_C2–C3_Å": 2.45, "bonded": "C to 2 Al; C to 2 Al and 1 Ti (×2)"}}, "at_the_top": {"bonds_to_the_slab_Å": {"C1–Al(s)": [2.03, 2.03], "C2–Ti(s)": [2.02], "C2–Al(s)": [2.15, 2.15], "C3–Al(s)": [2.01, 2.01], "C3–Ti(s)": [2.18]}, "own_bonds_Å": {"C1–C2": 1.33, "C2–C3": 1.9, "C3–H4": 1.1}, "bader_charge_e": -3.46, "bader_charges_e": {"C1": -0.99, "C2": -0.99, "C3": -1.56, "H4": 0.08}, "work_function_eV": {"clean": 4.3, "with_it": 4.49}, "d_band_centre_of_the_bonded_atoms_when_clean_eV": 1.23, "largest_move_of_a_slab_atom_Å": 0.33, "wavenumbers_cm-1": "269i 297 369 388 405 434 453 542 609 895 1381 3026", "structure_Å": "C1 0.00 0.00 1.48; C2 0.00 -0.97 0.57; C3 0.00 -2.86 0.76; H4 0.00 -2.76 1.85; Al(s) 1.47 0.56 0.21; Al(s) -1.47 0.56 0.20; Ti(s) 0.00 -1.92 -1.21; Al(s) -1.46 -4.07 0.08; Al(s) 1.46 -4.07 0.08"}}, "run_times": ["a search for a fragment's poses with the learned potential PET-MAD (88 atoms): 428 s on 16 vCPUs (AMD EPYC).", "a search for a step's saddles with the learned potential PET-MAD (88 atoms): 310 s on 16 vCPUs (AMD EPYC).", "rev-vdW-DF2 search for a saddle and its ends in our DFT code, with the learned potential PET-MAD choosing the steps, 2 runs (88 atoms): 499 to 631 s each on 16 vCPUs (AMD EPYC).", "rev-vdW-DF2 relaxation of a slab in our DFT code (84 atoms): 22 s on 16 vCPUs (AMD EPYC).", "rev-vdW-DF2 single point on a slab in our DFT code, with a search for lower electronic states, 3 runs (84 to 88 atoms): 23 to 285 s each on 16 vCPUs (AMD EPYC, Intel Xeon).", "r²SCAN+rVV10 single point on a slab in our DFT code, with a search for lower electronic states, 2 runs (84 to 88 atoms): 96 to 110 s each on 16 vCPUs (AMD EPYC).", "optB88-vdW single point on a slab in our DFT code, with a search for lower electronic states, 2 runs (84 to 88 atoms): 29 to 43 s each on 16 vCPUs (AMD EPYC).", "RPBE single point on a slab in our DFT code, with a search for lower electronic states, 2 runs (84 to 88 atoms): 23 to 31 s each on 16 vCPUs (AMD EPYC).", "searches for saddles and their ends with a learned potential, and not DFT (88 atoms): 6 s on one shared H100.", "rev-vdW-DF2 force constants of an adsorbate by finite differences in our DFT code (88 atoms): 307 s on 16 vCPUs (AMD EPYC)."]}